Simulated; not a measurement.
{"formula": "YB2", "space_group": "P6/mmm", "property": "vacancy", "of": {"defect": "Y vacancy", "charge": 0}, "method": {"name": "r²SCAN supercell, relaxed in a fixed cell", "program": "dft", "known_error": "In 25 pure metals the vacancy's energy was 0.3 eV from the measured one on average and up to 1.1 eV off; no alloy or metallic compound was checked, and of magnetic compounds only two oxides, whose O vacancies were 0.3 and 0.9 eV too high."}, "notes": ["It is in a supercell of 54 atoms that repeats every 9.6 Å.", "Its cell was run without spin, so no moment was looked for.", "In the compound the chemical potential of Y is at most its element's, and wherever it is lower, the vacancy costs less by as much."], "structure": {"cell": {"a": 3.299, "c": 3.866}, "sites": [["Y", "1a", 0, 0, 0], ["B", "2d", "1/3", "2/3", 0.5]], "relaxed_in": "r²SCAN", "starting_structure": "a measured one from the Crystallography Open Database"}, "values": {"formation_energy_with_its_atom_put_in_its_element_eV": 4.54, "the_same_with_no_atom_moved_eV": 4.92, "element_as": "hcp Y (space group P6_3/mmc, ferromagnetic in r²SCAN, unlike the real metal; the moments lower it by about 40 meV per atom)", "change_of_net_moment_muB": null}, "ground_state": {"method": "r²SCAN", "program": "dft", "energy_above_hull_meV_per_atom": 0, "magnetic_order": "none"}, "notes_on_the_results": {"notes": ["Relaxing moves the nearest atoms: 12 B by 0.03 Å outwards on average.", "A learned potential (PET-OMat) gave DFT its first guess, and found no other low minimum by pushing the atoms around this vacancy."]}, "run_times": {"this_property": ["The learned potential PET-OMat, relaxations of a supercell with a vacancy (53 atoms, 1 defect position): 23 s on 16 vCPUs (Intel Xeon).", "r²SCAN relaxation in a fixed cell, 2 runs (3×3×3 k-mesh): 29 s (53 atoms, 6 steps) and 48 s (54 atoms, 4 steps) on 16 vCPUs (AMD EPYC).", "r²SCAN single point, 3 runs: from 1 s (3 atoms, 486 k-points) to 20 s (53 atoms, 3×3×3 k-mesh) on 4 vCPUs (AMD EPYC), summing to 26 s.", "r²SCAN single point (53 atoms, 6×6×6 k-mesh): 55 s on 16 vCPUs (AMD EPYC).", "Together these used 43 vCPU-minutes.", "Its runs, timed or not, include those on the perfect crystal, but not any shared ones behind its element's energy."]}}